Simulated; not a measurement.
{"formula": "Cu3AsS4", "space_group": "I-42m", "property": "point defect", "of": {"defect": "As on Cu's site", "site": ["Cu", "2a", 0, 0, 0]}, "method": {"name": "r²SCAN supercell at one k-point, searched from several starting structures in PBEsol, corrected for its size, and set against HSE06's band edges", "program": "VASP 6.6.1, with our DFT code for the band edges and the permittivity, and pydefect 0.10.1 for the correction", "known_error": "This sort of defect wasn't checked systematically, but donors' levels deeper than 0.1 eV were 0.4 eV from measured ones on average, and anion vacancies' 0.6 eV; formation energies were 0.5 eV off for Schottky and Frenkel pairs, nearly all in halides, and a like calculation of neutral oxygen vacancies was 0.8 eV off; those tests had no host whose gap r²SCAN closes."}, "notes": ["Only the nearest neighbours are listed, so longer bonds may be left out.", "The remaining notes are on the crystal's structure and ground state.", "r²SCAN puts Cu's and Ag's filled d levels too high, so such a compound's gap is typically 0.6 to 1.1 eV too narrow, and can close."], "caution": "Some of these results are doubtful; see the notes after them.", "structure": {"cell": {"a": 5.259, "c": 10.481}, "sites": [["Cu", "2a", 0, 0, 0], ["Cu", "4d", 0, 0.5, 0.25], ["As", "2b", 0, 0, 0.5], ["S", "8i", 0.2531, 0.2531, 0.1258]], "relaxed_in": "r²SCAN", "starting_structure": "a calculated one from the Materials Cloud three-dimensional crystals database, as copied in the data set Massive Atomic Diversity"}, "values": {"host_band_gap_eV": 0.73, "stable_charges": [0], "further_charges_may_be_stable": true, "transition_levels": [], "formation_energy_with_fermi_level_at_valence_band_top_eV": {"0": 2.3}, "formation_energy_with_fermi_level_in_mid_gap_eV": 2.3, "growth_for_these_energies": {"favours_the_defect": "most", "chemical_potentials_from_elements_at_0_K_eV": {"As": -0.7, "Cu": -0.58}, "in_equilibrium_with": ["the phases into which the crystal would decompose, in its place", "elemental S", "solid Cu₉As₄S₁₂ (structure by analogy)"]}}, "ground_state": {"method": "r²SCAN", "program": "our DFT code", "energy_above_hull_meV_per_atom": 22, "magnetic_order": "none"}, "notes_on_the_results": {"notes": ["Charges from +4 to 0 were calculated, in a supercell of 48 atoms whose images lie 9.8 Å apart. There, at one mean-value k-point, away from Γ, VASP relaxed twelve defect structures with PBEsol, and then, with r²SCAN, the best at each charge that the defect held. A relaxation stops, often at its first step in the second functional, once it is predicted to gain under 4 meV more in the first or 8 meV in the second, and that gain is counted. One that runs out of steps may have up to 50 meV left. The size correction (after Kumagai and Oba) uses a static permittivity of 15.9 to 16.4 by axis, from our DFT code's perturbation theory with r²SCAN. That functional gives this crystal next to no gap, so the permittivity is a rough one, from a coarse k-mesh that avoids the points of high symmetry. Of two sites it is on the one that is lowest at a charge of +4, by 0.34 eV in PBEsol. Its other charges were started only there, and on another site its levels may differ.", "Aligned by the mean electrostatic potential, HSE06's valence-band top lies 0.61 eV below r²SCAN's, and its conduction-band bottom 0.10 eV above r²SCAN's, whose gap is 0.01 eV with the supercell's settings. Since its bands meet or nearly do, r²SCAN's edges needn't be the same states as HSE06's, so whatever rests on them is rough. Unless it is said below, a deep level stays put while those edges move, so its depth changes by that edge's shift.", "The defect is neutral at every Fermi level, with no level in the gap.", "At a charge of 0, it has 4 S at 2.16 to 2.63 Å, where Cu had 4 S at 2.30 Å, and lies 0.5 Å off the site.", "These energies put the crystal 22 meV per atom above its competing phases of other formulas, which is within the functional's error, so it is taken as level with them, which narrows the chemical potentials' range or fixes them.", "No run was made at a negative charge, since the search stops where PBEsol shows no level of the defect's own for more electrons, so such a state isn't ruled out."]}, "run_times": {"this_property": ["Our DFT code, r²SCAN single point, 2 runs (8 atoms): 7 s (75 k-points) and 11 s (245 k-points) on 4 vCPUs (AMD EPYC).", "Our DFT code, r²SCAN single point with band energies, 3 runs (8 atoms, 147 k-points): from 12 s (bands at 4 k-points) to 22 s (bands at 90 k-points) on 4 vCPUs (AMD EPYC), summing to 47 s.", "Our DFT code, r²SCAN single point with band energies (8 atoms, 147 k-points, bands at 463 k-points): 17 s on 16 vCPUs (AMD EPYC).", "Our DFT code, HSE06 single point with band energies, 2 runs (8 atoms, 5×5×5 k-mesh): 54 s (bands at 3 k-points) and 58 s (bands at 4 k-points) on 16 vCPUs (AMD EPYC).", "Our DFT code, HSE06 single point (8 atoms, 5×5×5 k-mesh): 28 s on 16 vCPUs (AMD EPYC).", "Our DFT code, r²SCAN DFPT permittivity and Born charges with their ground state (8 atoms, 75 k-points): 3.4 min on 4 vCPUs (AMD EPYC).", "Our DFT code, r²SCAN DFPT Γ-point phonons with their ground state (8 atoms, 75 k-points): 24 min on 4 vCPUs (AMD EPYC).", "pydefect, finite-size charge corrections, 8 runs: 2 to 3 s each on 4 vCPUs, summing to 21 s.", "Its runs, timed or not, include those on the perfect crystal, and any on an element, but not those behind its hull of competing phases."]}}